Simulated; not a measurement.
{"formula": "Li5Ca7Sn11", "space_group": "Cmcm", "property": "Mössbauer parameters", "of": {"nucleus": "119Sn"}, "method": {"name": "r²SCAN", "program": "dft", "known_error": "In our tests its isomer shifts missed 27 measured ones by 0.12 mm/s on average, and its splittings were typically a quarter off, and too large for tin(II)."}, "notes": ["The parameters are for atoms at rest. Velocities are for the γ ray of 23.87 keV. The splitting has the sign of eQVzz, for the excited level's tabulated quadrupole moment Q of −132 mb (Stone, IAEA, INDC(NDS)-0833, 2021). A site's number counts its element's sites in the structure's order.", "The isomer shift is against CaSnO₃ or SnO₂, from the density at the nucleus by a straight line that is fitted to the measured shifts of 27 sites. How well it ranks similar crystals hasn't been tested.", "Spin–orbit coupling is left out, which can move the gradients at and beside Sn. In our tests it moved some heavy elements' by next to nothing, and Bi's in Bi₂Se₃ by over half."], "structure": {"cell": {"a": 4.621, "b": 17.148, "c": 31.79}, "sites": [["Li", "4c", 0, 0.1676, 0.25], ["Li", "8f", 0, 0.2035, 0.5299], ["Li", "8f", 0, 0.2903, 0.6159], ["Ca", "4c", 0, 0.3603, 0.25], ["Ca", "8f", 0, 0.3954, 0.1024], ["Ca", "8f", 0, 0.3993, 0.5278], ["Ca", "8f", 0, 0.4463, 0.6827], ["Sn", "4c", 0, 0.9996, 0.25], ["Sn", "8f", 0, 0.0401, 0.5397], ["Sn", "8f", 0, 0.0787, 0.1064], ["Sn", "8f", 0, 0.0995, 0.6759], ["Sn", "8f", 0, 0.2248, 0.0604], ["Sn", "8f", 0, 0.2594, 0.7056]], "relaxed_in": "r²SCAN", "starting_structure": "a measured one from the Crystallography Open Database"}, "values": {"sites": {"Sn1": {"isomer_shift_mm_per_s": 1.94, "quadrupole_splitting_mm_per_s": -1.23, "Vzz_1e21_V_per_m2": 13.9, "asymmetry": 0.63, "Vzz_axis": "along c"}, "Sn2": {"isomer_shift_mm_per_s": 1.98, "quadrupole_splitting_mm_per_s": -1.07, "Vzz_1e21_V_per_m2": 12.3, "asymmetry": 0.57, "Vzz_axis": "along c"}, "Sn3": {"isomer_shift_mm_per_s": 2.2, "quadrupole_splitting_mm_per_s": -0.96, "Vzz_1e21_V_per_m2": 11.5, "asymmetry": 0.24, "Vzz_axis": "at 45° to its shortest bond (to Sn)"}, "Sn4": {"isomer_shift_mm_per_s": 2.13, "quadrupole_splitting_mm_per_s": -1.5, "Vzz_1e21_V_per_m2": 17.0, "asymmetry": 0.64, "Vzz_axis": "at 37° to its shortest bond (to Sn)"}, "Sn5": {"isomer_shift_mm_per_s": 1.96, "quadrupole_splitting_mm_per_s": -1.06, "Vzz_1e21_V_per_m2": 12.3, "asymmetry": 0.54, "Vzz_axis": "at 56° to its shortest bond (to Li)"}, "Sn6": {"isomer_shift_mm_per_s": 2.11, "quadrupole_splitting_mm_per_s": 1.1, "Vzz_1e21_V_per_m2": -12.7, "asymmetry": 0.55, "Vzz_axis": "at 56° to its shortest bond (to Sn)"}}, "mean_isomer_shift_mm_per_s": 2.06}, "ground_state": {"method": "r²SCAN", "program": "dft", "energy_above_hull_meV_per_atom": 37, "magnetic_order": "none"}, "notes_on_the_results": {"notes": ["By Löwdin's projections, Sn1's valence shell holds 1.42 s and 3.24 p electrons, of which the p orbital along the axis of Vzz holds 0.89 electrons, and the two across it 1.17 each on average; Sn4's valence shell holds 1.47 s and 3.02 p electrons, of which the p orbital along the axis of Vzz holds 0.81 electrons, and the two across it 1.11 each on average; Sn6's valence shell holds 1.48 s and 3.10 p electrons, of which the p orbital along the axis of Vzz holds 1.14 electrons, and the two across it 0.98 each on average. These counts move charge from anions to cations, so they compare only between sites with like neighbours, and to about 0.03 electron. In our tests such counts followed large changes of a gradient, but not always those of about 10%. In a few test crystals an s electron was worth about +3.6 mm/s of shift, and a p electron −0.4."]}, "run_times": {"this_property": ["r²SCAN single point with electric field gradients, 2 runs (46 atoms): 54 s (48 k-points) and 1.7 min (90 k-points) on 16 vCPUs (Intel Xeon).", "r²SCAN single point (46 atoms, 90 k-points): 3.0 min on 16 vCPUs (Intel Xeon).", "Together these used 89 vCPU-minutes."]}}